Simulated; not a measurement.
{"formula": "Fe2PaVO8", "space_group": "I-4m2", "property": "magnetic ground state among collinear orders", "method": {"name": "r²SCAN+U (U = 2.5 eV on Fe and 1 eV on V)", "program": "dft", "known_error": "On oxides and halides with a U in our tests, it told rightly whether a magnet has a net moment or is an antiferromagnet in 158 of 184, missed measured ordered moments by 0.3 μB on average, and gave an order to 10 of 11 that really have none."}, "notes": ["The moments are spins alone, and a site's is that within a sphere whose radius is about 0.4 of its atom's shortest bond.", "A label such as Fe1 counts that element's sites, in the structure's order.", "The values with spin–orbit coupling rest on a further run, with no atom moved and the spins started along c. All the others leave it out.", "Few compounds of Pa have been made, so a missing competing phase is likelier than usual.", "In our tests on oxides, the gap in r²SCAN with a U missed measured ones by 0.5 eV on average, and was about as often too wide as too narrow.", "With spin–orbit coupling a gap in r²SCAN+U is usually too narrow, so it needn't be nearer the real one than the gap without."], "caution": "Some of these results are doubtful; see the notes after them.", "values": {"magnetic_order": "antiferromagnetic", "kind_of_order_is_decided_in_this_method": true, "net_moment_μB_per_formula_unit": 0.0, "site_moments_μB": {"Fe1": [3.74, -3.74], "Fe2": [3.68, -3.68], "V": [0.06, -0.06], "O1": [0.12, -0.12], "O2": [0.12, -0.12]}, "with_spin_orbit": {"sizes_of_spin_moments_μB": {"Fe": 3.71}}, "without_it_on_the_same_k_points": {"sizes_of_spin_moments_μB": {"Fe": 3.71}}, "list_of_orders": [{"order": "the ground state's order (spins opposed in half of the Fe1–Fe2 pairs at 3.68 Å, all of the Fe2–Fe2 pairs at 5.72 Å and all of the Fe1–Fe1 pairs at 6.73 Å)", "energy_meV_per_magnetic_atom": -16.7}, {"order": "spins opposed in half of the Fe1–Fe2 pairs at 3.68 Å, half of the Fe2–Fe2 pairs at 5.72 Å and all of the Fe1–Fe1 pairs at 6.73 Å", "energy_meV_per_magnetic_atom": -15.8}, {"order": "spins opposed in half of the Fe1–Fe2 pairs at 3.68 Å, half of the Fe2–Fe2 pairs at 5.72 Å and none of the Fe1–Fe1 pairs at 6.73 Å", "energy_meV_per_magnetic_atom": -14.2}, {"order": "spins opposed in all of the Fe1–Fe2 pairs at 3.68 Å, none of the Fe2–Fe2 pairs at 5.72 Å and none of the Fe1–Fe1 pairs at 6.73 Å", "energy_meV_per_magnetic_atom": -11.6}, {"order": "parallel spins", "energy_meV_per_magnetic_atom": 0}]}, "structure": {"cell": {"a": 6.535, "c": 6.734}, "sites": [["Fe", "2a", 0, 0, 0], ["Fe", "2c", 0, 0.5, 0.25], ["Pa", "2b", 0, 0, 0.5], ["V", "2d", 0, 0.5, 0.75], ["O", "8i", 0.2213, 0, 0.181], ["O", "8i", 0.314, 0, 0.5463]], "relaxed_in": "r²SCAN+U (U = 2.5 eV on Fe and 1 eV on V)", "starting_structure": "a calculated one from the Alexandria database"}, "ground_state": {"method": "r²SCAN+U", "program": "dft", "energy_above_hull_meV_per_atom": 305}, "notes_on_the_results": {"notes": ["By their coarse meshes of k-points, the list's energies can be several meV off.", "Spins are opposed in half of the Fe1–Fe2 pairs at 3.68 Å.", "This is the lowest state found from ten collinear starts. The list's distances and energies, per Fe, are from rougher runs with fewer k-points, on the structure relaxed from parallel spins. With the full k-points, and relaxed only where that promised a gain, this state lies 16.7 meV per Fe below parallel spins. Relaxing this order promised next to no gain, so its structure is the one to which the parallel start relaxed. The list leaves out further states, from −13.3 up.", "The ground state's band edges weren't searched for again with spin–orbit coupling, so its gap with that may be too wide."]}}